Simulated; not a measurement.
{"formula": "ErNi2Al3", "space_group": "P6/mmm", "property": "Bader charges", "method": {"name": "r²SCAN, with Bader's analysis of the density", "program": "our DFT code", "known_error": "In our tests on ten compounds of lanthanides with 4f in the core, our DFT code's charge on the lanthanide was 0.03 to 0.08 e higher than VASP's, and no other element's differed by more."}, "notes": ["A Bader charge is not an oxidation state: in a salt it's usually smaller, and in an alloy it also counts how the atoms share the space.", "Our own script averages the atoms' charges, and gives any maximum of the density on a bond between two like atoms of a non-metal or metalloid to those atoms.", "Electrons between the atoms, as in an electride, count as an atom's unless the density has a maximum there.", "The remaining notes are on the crystal's structure and ground state.", "Er is calculated as trivalent, with its 4f electrons held in the core, so their moment and levels are left out. Its PAW file is pslibrary's, regenerated with an added f projector that was set by agreement with VASP."], "values": {"mean_charges_e": {"Er": 1.58, "Ni": -2.56, "Al": 1.18}, "mean_basin_volumes_Å3": {"Er": 15.8, "Ni": 23.0, "Al": 10.3}}, "structure": {"cell": {"a": 8.911, "c": 4.04}, "sites": [["Er", "1a", 0, 0, 0], ["Er", "2d", "1/3", "2/3", 0.5], ["Ni", "6l", 0.1807, 0.3614, 0], ["Al", "3f", 0.5, 0, 0], ["Al", "6k", 0.2979, 0, 0.5]], "relaxed_in": "r²SCAN", "starting_structure": "a calculated one from the Materials Project"}, "ground_state": {"method": "r²SCAN", "program": "our DFT code", "energy_above_hull_meV_per_atom": 0, "magnetic_order_without_4f_moments": "none"}, "run_times": {"this_property": ["Our DFT code, r²SCAN single point with Bader charges (18 atoms, 432 k-points): 99 s on 4 vCPUs (AMD EPYC)."]}}